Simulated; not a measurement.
{"formula": "Co3InSnS2", "space_group": "R-3m", "property": "surface energy and band edges", "of": {"face": "(0 1 -1 2)", "terminations": ["CoInSn, with S at 1.67 Å beneath it as cut", "S, with 2 Co at 0.22 Å beneath it as cut"]}, "method": {"name": "r²SCAN on a slab, with HSE06 for the band edges that are marked so", "program": "dft", "known_error": "In our tests on ten faces, ionisation energies were on average 0.4 eV off in HSE06 and 0.8 in r²SCAN, and up to 1.1 and 1.7 too low (MgO), and seven faces' affinities 0.3 and 0.4 eV off on average, and up to 0.9 and 1.2; the surface energy is untested."}, "notes": ["The slab has no spin, so any moment that Co would take up at the face is left out.", "The band edges given are the crystal's own.", "The surface stress is rough: in our test on one face of a metal, it went from 0.8 to 1.9 N/m with the mesh and the thickness.", "The cut breaks 10.5 In–S (3.12 Å), 7.0 Co–Co (2.63 Å), 7.0 Co–In (2.72 Å), 7.0 Co–Sn (2.63 Å), 3.5 Co–S (2.15 Å) and 3.5 Sn–S (2.99 Å) bonds per nm², for the two new faces together.", "The slab's two sides differ, so its energy and stress are their means, and any pair of numbers is in the order of the terminations.", "The slab is bare and stoichiometric. A learned potential (PET-OMat) chose its cut and starting positions, from which r²SCAN relaxed it, with its middle held. A reconstruction may have been missed.", "The values leave out spin–orbit coupling.", "The remaining notes are on the crystal's structure and ground state.", "r²SCAN puts the magnetic metals Cr, Fe and Co too low in energy beside many of their compounds, so this crystal's energy above the hull may be too high."], "caution": "Some of these results are doubtful; see the notes after them.", "values": {"mean_surface_energy_J_per_m2": 1.15, "ionisation_energy_eV": [4.32, 5.32], "electron_affinity_eV": [4.07, 5.07], "ionisation_energy_hse06_eV": [4.28, 5.7], "electron_affinity_hse06_eV": [3.56, 4.98], "work_function_eV": [4.29, 5.28], "mean_tensile_surface_stress_averaged_over_directions_N_per_m": 0.7, "outer_atoms_move_out_from_slab_middle_A": [{"Sn": -0.02, "Co": -0.09, "In": -0.03}, {"S": 0.12}]}, "structure": {"cell": {"a": 5.252, "c": 13.528}, "sites": [["Co", "9d", 0.5, 0, 0.5], ["In", "3a", 0, 0, 0], ["Sn", "3b", 0, 0, 0.5], ["S", "6c", 0, 0, 0.279]], "relaxed_in": "r²SCAN", "starting_structure": "a calculated one from the Materials Project", "slab": {"atoms": 42, "thickness_A": 22.6, "surface_cell": {"a": 5.25, "b": 5.43, "gamma": 90.0}}}, "ground_state": {"method": "r²SCAN", "program": "dft", "energy_above_hull_meV_per_atom": 34, "magnetic_order": "none"}, "notes_on_the_results": {"notes": ["The slab has no gap, because its faces have states of their own or charge passes between them. Moments or a larger reconstruction could open a gap and lower the energy.", "HSE06 was run on a mesh that is coarse for a slab with no gap, so its band edges are less sure.", "HSE06 changes the step in potential across the face by 0.4 eV, far more than usual, so its band edges are less sure.", "The remaining notes are on the crystal's structure and ground state.", "In r²SCAN, a gap as narrow as this crystal's is often half the real one, or less."]}, "run_times": {"this_property": ["The learned potential PET-OMat, first guess at the structure, which DFT may not use (7 atoms): 10 s on 4 vCPUs (AMD EPYC).", "The learned potential PET-OMat, screening and relaxations of candidate slabs, 3 runs (at most 128 atoms): from 60 s (1 face) to 2.7 min (12 faces) on 16 vCPUs, summing to 5.1 min.", "r²SCAN single point, 18 runs: from 24 s (35 atoms, 16 k-points, cell with vacuum) to 6.3 min (112 atoms, 44 k-points, cell with vacuum) on 16 vCPUs (AMD EPYC), summing to 35 min.", "r²SCAN single point, 10 runs: from 8 s (7 atoms, 288 k-points) to 2.0 min (28 atoms, 121 k-points, cell with vacuum) on 4 vCPUs, summing to 8.3 min.", "r²SCAN single point (84 atoms, 24 k-points, cell with vacuum): 5 s on one H100 GPU.", "r²SCAN relaxation in a fixed cell, 2 runs (28 atoms, cell with vacuum, 4 steps): 36 s (25 k-points) and 5.3 min (49 k-points) on 4 vCPUs.", "r²SCAN relaxation in a fixed cell, 12 runs (cell with vacuum): from 42 s (28 atoms, 25 k-points, 5 steps) to 4.0 min (112 atoms, 21 k-points, 6 steps) on 16 vCPUs (AMD EPYC), summing to 19 min.", "HSE06 single point with band energies, 2 runs (7 atoms, 5×5×5 k-mesh): 18 s (bands at 5 k-points) and 32 s (bands at 3 k-points) on 16 vCPUs.", "HSE06 single point, 5 runs: from 13 s (7 atoms, 5×5×5 k-mesh) to 3.5 h (56 atoms, 8 k-points, cell with vacuum) on 16 vCPUs (AMD EPYC), summing to 5.8 h.", "r²SCAN single point with band energies, 2 runs (7 atoms, bands at 1 k-point): 6 s (6×6×6 k-mesh) and 8 s (5×5×5 k-mesh) on 4 vCPUs.", "r²SCAN single point with band energies, 3 runs (bands at 18 k-points, cell with vacuum): from 3.5 min (84 atoms, 24 k-points) to 6.6 min (112 atoms, 44 k-points) on 16 vCPUs (AMD EPYC), summing to 15 min.", "HSE06 single point, with its SCF unconverged (70 atoms, 8 k-points, cell with vacuum): 8.9 min on 32 vCPUs (AMD EPYC).", "HSE06 single point, unfinished (70 atoms, 8 k-points, cell with vacuum): 5.0 h on 32 vCPUs (AMD EPYC).", "Together these used 279 vCPU-hours and 5 s of an H100.", "These runs were for 5 cuts of its faces together."]}}